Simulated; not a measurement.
{"formula": "Mg2Pd2Au3", "space_group": "C2/m", "property": "optical response and colour of a metal", "method": {"name": "r²SCAN", "program": "dft", "known_error": "In our tests on 21 metals, its reflectance near 633 nm missed the measured one by 4 percentage points in the median, but by 19 to 28 in copper, TiN and AuAl₂, and in an earlier test by 38 in VN."}, "notes": ["The spectrum is that of independent particles, without local fields or spin–orbit coupling. The free electrons' damping isn't calculated, but taken as 0.1 eV. The transitions between bands are smeared by 0.1 eV, and their lifetimes, which would smooth peaks and dips, are left out.", "A reflectance is a flat surface's at normal incidence, and the colour is that of its mirror reflection in daylight. They and ε are means over polarisations. The film is free-standing and has that mean ε, and the sunlight is AM1.5G. The sphere is far smaller than the wavelength, and a value for a range is a mean over photon energy.", "r²SCAN puts the filled d bands of Au too high, so any transitions from them begin too low, in a true metal by some tenths of an eV.", "The lowest plasmon is taken as the first energy at which ε₁ rises through zero with an ε₂ under 2, or under 5 if that zero is sharp."], "values": {"unscreened_plasma_energy_of_free_electrons_eV": 6.29, "least_unscreened_plasma_energy_over_polarisations_eV": 5.76, "polarisation_of_plasmon_and_onset": "in the direction in which the crystal conducts best", "lowest_plasmon_eV": null, "interband_onset_eV": null, "reflectance_percent": {"450 nm": 52, "550 nm": 59, "633 nm": 63, "650 nm": 63}, "permittivity_at_633_nm": {"ε1": -8.0, "ε2": 13}, "interband_ε2": {"0.5 eV": 70, "0.75 eV": 37, "1 eV": 25, "1.25 eV": 16, "1.5 eV": 12, "2 eV": 12, "3 eV": 8.0, "5 eV": 4.8}, "plasmonic_quality_−ε1/ε2_at_633_nm": 0.61, "colour_CIELAB": {"L*": 81, "a*": 0, "b*": 6, "C*": 6}, "sunlight_absorbed_by_an_opaque_piece_percent": 31, "daylight_through_a_10_nm_film_percent": 34, "width_of_hyperbolic_range_eV": 0.0, "absorption_of_a_small_sphere_in_water_um2_per_um3": {"400 to 700 nm": 25, "700 to 1350 nm": 4.8}, "mean_interband_ε2_from_800_to_2500_nm": 28}, "structure": {"cell": {"a": 8.955, "b": 4.015, "c": 6.513, "beta": 98.94}, "sites": [["Mg", "4i", 0.4197, 0, 0.2673], ["Pd", "4i", 0.2843, 0, 0.8551], ["Au", "2a", 0, 0, 0], ["Au", "4i", 0.1389, 0, 0.4249]], "relaxed_in": "r²SCAN", "starting_structure": "a calculated one from the Alexandria database"}, "ground_state": {"method": "r²SCAN", "program": "dft", "energy_above_hull_meV_per_atom": 55, "magnetic_order": "none"}, "notes_on_the_results": {"notes": ["The free electrons' plasma energy is 6.29 eV (7.0 at 32° from a, 6.0 at 23° from c and 5.8 along b). The plasmon is given for light polarised in the direction in which the crystal conducts best. That polarisation's ε₁ first rises through zero at 7.60 eV, but with an ε₂ of 2.6 that is too damped to count as a plasmon. With such a loss a zero counts only if its width is under a fifth of its energy, and this one's width is more than that energy. That polarisation has no plasmon up to 24 eV.", "For light polarised in the direction in which the crystal conducts best, the ε₂ of the transitions between bands is already over 1 at 0.3 eV, the lowest energy that is looked at, so no onset is given.", "At 633 nm, depending on the polarisation, the reflectance runs from 59 to 68%, a contrast of 9 points.", "The absorption of a small sphere of it in water has no strong, clear peak between 0.5 and 5 eV, but rises to 87 μm² per μm³ by 5 eV. The sphere's plasmon needs ε₁ near −3.5 and a small ε₂.", "From 7.16 eV to 7.64 eV, ε₁ is negative for one polarisation and positive for another. But to count as hyperbolic it has to be larger in size than ε₂ in both, and no such range is 0.05 eV wide. Within that stretch it comes nearest at 7.37 eV, where ε is −0.13 + 2.7i at 19° from a and 0.15 + 3.2i along b."]}, "run_times": {"this_property": ["r²SCAN single point with independent-particle optics (7 atoms, 576 k-points, 103 bands, k·p interpolation between the k-points): 2.4 min on 4 vCPUs (AMD EPYC)."]}}